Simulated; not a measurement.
{"formula": "CrRh6Cu", "space_group": "P4/mmm", "property": "magnetocrystalline anisotropy and orbital moments", "method": {"name": "r²SCAN with spin–orbit coupling, in the projected form, by second variation, summed by tetrahedra", "program": "dft", "known_error": "On 20 ferromagnetic metals in our tests, given their measured structures and orders, it had the measured easy direction for 16 and the anisotropy constant within a factor of two for 10, but another order can reverse its sign. r²SCAN has no unique form for spins that can tilt. On 60 random magnets with small cells, in the DFT code but with smearing, older PAW data and coarser k-meshes, the spin–orbit part in its multicollinear form, which we trust less, differed from the projected form's by a median of 21%, and had the other sign for 6. In the projected form, second variation came within 10% of self-consistent runs for 56 of the 58 of those that had both."}, "notes": ["In the calculated order, spins are opposed in all of the Cr–Cr pairs at 3.77 Å and in none at 5.33 Å. The real crystal's pattern can be another.", "The anisotropy is for 0 K, and includes the dipolar energy. We haven't tested the orbital moments against measurements.", "The remaining notes are on the crystal's structure and ground state.", "r²SCAN puts the magnetic metals Cr, Fe and Co too low in energy beside many of their compounds, so one that has been made can seem unstable, most of all where that element is among its competing phases.", "r²SCAN can give a metal moments that are too large, or that the real one lacks, and can choose the wrong order."], "caution": "The crystal's structure or ground state is in some doubt; see the notes after the results.", "values": {"anisotropy_constant_MJ_per_m3": 0.2, "anisotropy_energy_meV_per_magnetic_atom": 0.13, "easy_axis": "c", "direction_is_clear_of_the_k_point_error": true, "orbital_moments_μB": {"spins along c": {"Cr": 0.015, "Cu": 0.008}, "spins along a": {"Cr": 0.022, "Cu": 0.006}}}, "structure": {"cell": {"a": 3.768, "c": 7.544}, "sites": [["Cr", "1a", 0, 0, 0], ["Rh", "1c", 0.5, 0.5, 0], ["Rh", "1d", 0.5, 0.5, 0.5], ["Rh", "4i", 0, 0.5, 0.2475], ["Cu", "1b", 0, 0, 0.5]], "relaxed_in": "r²SCAN", "starting_structure": "a calculated one from the Alexandria database"}, "ground_state": {"method": "r²SCAN", "program": "dft", "energy_above_hull_meV_per_atom": 31, "magnetic_order": "antiferromagnetic", "kind_of_order_is_decided_in_this_method": false}, "notes_on_the_results": {"notes": ["Spin–orbit coupling is added to the collinear state by second variation. In r²SCAN the spin moments within atomic spheres are Cr ±2.46, Cu ±0.09 μB.", "The easy axis is c. Spins at right angles to it, along a, cost 0.133 meV per magnetic atom more, so K = 0.199 MJ/m³, to within about 0.039 from the k-points and how they are summed.", "In meV per magnetic atom, the energy along a less that along c is made of +0.100 from spin–orbit coupling in second variation with smearing, +0.019 from removing the smearing and +0.013 from the dipolar fields between the atoms (without a sample's shape). Half the change in each element's spin–orbit energy is Cr −0.016, Rh +0.076, Cu +0.023. That splits what two elements cause together equally between them, and would add up to the first part if second order were exact.", "Orbital moments are means over a site's atoms, projected on orthogonalised (Löwdin) atomic orbitals, in second variation, and positive where parallel to the atom's spin.", "The dipolar part is summed over the spin density of the run without spin–orbit coupling. It leaves out each atom's field on itself, taking an atom to be all the points that lie nearest to it.", "In its projected form, r²SCAN sees the spin density only along the direction that is being tested, so a tilt of the spins away from that direction has no exchange field.", "The finest k-mesh has 1,960 points. The directions' energies are summed on it by tetrahedra, which have no smearing but converge more slowly with the k-mesh. The density, the spin and orbital moments and the elements' shares have a Gaussian smearing of 0.1 eV. The PAW data and the cutoff, of 528 eV, are the defaults of the DFT code.", "The remaining notes are on the crystal's structure and ground state.", "The magnetic order is undecided, since the lowest states are too close to rank with confidence."]}, "run_times": {"this_property": ["r²SCAN single point (16 atoms, 245 k-points, spin-polarised): 26 s on 8 vCPUs (Intel Xeon).", "NumPy and SciPy, dipolar sum over the spin density: 7 s on 8 vCPUs (Intel Xeon).", "r²SCAN single point with force-theorem magnetic anisotropy, continued from the converged state (16 atoms, 245 k-points, 1,960-point k-mesh for the non-self-consistent bands, spin-polarised): 5.6 min on 8 vCPUs (Intel Xeon).", "Together these used 49 vCPU-minutes."]}}